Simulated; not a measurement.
{"formula": "Rb2KIrO6", "space_group": "Fm-3m", "property": "refractive index and optical absorption", "method": {"name": "r²SCAN by independent particles, moved to HSE06's gap, without excitons, local fields, phonons or spin–orbit coupling", "program": "dft", "known_error": "In our tests on 54 crystals with direct gaps over 1.2 eV, it missed the refractive index measured below the gap by 3% on average, while Abbe numbers were about a quarter too high, and absorption near the edge was often only half the measured."}, "notes": ["The onsets share the error of HSE06's gap. We have no test on such crystals, and in our tests on nine compounds of Pd, Pt or Ir without moments, none an oxide, fluoride or chloride, HSE06 missed the measured gap by 0.3 eV on average, either way."], "caution": "Some of these results are doubtful; see the notes after them.", "values": {"refractive_index_at_long_wavelengths": 2.42, "electronic_permittivity": 5.87, "refractive_index_at_589_nm": 3.06, "abbe_number": null, "onset_of_direct_absorption_at_1_per_μm_eV": 1.76, "onset_above_band_gap_eV": 0.31, "onset_of_direct_absorption_at_10_per_μm_eV": 2.37, "direct_absorption_at_589_nm_per_μm": 2.2, "efficiency_of_an_ideal_solar_cell_0.5_μm_thick_by_direct_absorption_percent": 21.5}, "structure": {"cell": {"a": 8.841}, "sites": [["Rb", "8c", 0.25, 0.25, 0.25], ["K", "4a", 0, 0, 0], ["Ir", "4b", 0.5, 0.5, 0.5], ["O", "24e", 0.2924, 0, 0]], "relaxed_in": "r²SCAN", "starting_structure": "a calculated one from the Alexandria database"}, "ground_state": {"method": "r²SCAN", "program": "dft", "energy_above_hull_meV_per_atom": 72, "magnetic_order": "none"}, "notes_on_the_results": {"notes": ["Every transition is moved up by 0.81 eV, which makes the least direct gap 1.47 eV, as in HSE06. That is also its band gap, to within 0.02 eV.", "The transition across r²SCAN's least direct gap, at X, is forbidden or nearly so: its Kane energy 2|p|²/m is under 0.01 eV. No transition at that point up to 3.0 eV higher has a mean Kane energy of 1 eV.", "Up to 8 eV, the mean ε₂, smoothed by 0.1 eV, has peaks of 21 at 2.9 eV and 5.2 at 4.3 eV.", "Light of 589 nm lies above the direct gap, so the index there is the real part of a complex one, which we haven't tested and which can change fast with the wavelength. The index rises by 1.3124 from 656 to 486 nm, for an Abbe number of 1.6, which doesn't count, since the crystal absorbs at or near those wavelengths.", "Sunlight (AM1.5G) offers 31.0 mA/cm² above the band gap of 1.45 eV, of which a film 500 nm thick on a mirror, with no reflection at its front, absorbs 20.5. With only the radiative loss of a perfect absorber with that gap, a film's efficiency would be 21.5%. That is as uncertain as the absorption near the edge.", "The shift exceeds the gap that it corrects, so the strength of the absorption near the edge is uncertain. If p, d or f levels of Ir form a band edge, spin–orbit coupling mixes them, which can brighten a weak or forbidden transition, though not one that parity forbids.", "Spin–orbit coupling, which is left out, narrows the least direct gap by 0.06 eV, and may move the onsets by as much.", "The remaining notes are on the crystal's structure and ground state.", "In our tests on compounds of Rh, Ir, Pd, Pt or Au with oxygen or a halogen, so narrow a gap in r²SCAN was typically 45 to 65% narrower than HSE06's, which may itself be too wide."]}, "run_times": {"this_property": ["HSE06 single point with band energies (10 atoms, 5×5×5 k-mesh, bands at 3 k-points): 13 s on 16 vCPUs (Intel Xeon).", "r²SCAN single point with independent-particle optics (10 atoms, 6×6×6 k-mesh, 81 bands, k·p interpolation between the k-points): 25 s on 4 vCPUs (Intel Xeon).", "r²SCAN single point with independent-particle optics (10 atoms, 6×6×6 k-mesh, 1 k-point for the optics, 20 empty bands): 11 s on 4 vCPUs (Intel Xeon).", "Together these used 5.9 vCPU-minutes."]}}